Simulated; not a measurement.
{"formula": "RbK2Zn2F7", "space_group": "I4/mmm", "property": "Bader charges", "method": {"name": "r²SCAN, with Bader's analysis of the density", "program": "our DFT code", "known_error": "In our tests on over 100 crystals, our DFT code's and VASP's mean charges of an element differed by 0.01 e in the median, and by about 0.3 e at most, in perchlorates, where our DFT code's match a calculation with all the electrons."}, "notes": ["A Bader charge is not an oxidation state: in a salt it's usually smaller, and in an alloy it also counts how the atoms share the space.", "Our own script averages the atoms' charges, and gives any maximum of the density on a bond between two like atoms of a non-metal or metalloid to those atoms.", "The remaining notes are on the crystal's structure and ground state.", "The gap of a halide in r²SCAN is typically 25 to 35% too narrow, by our tests."], "structure": {"cell": {"a": 4.079, "c": 21.226}, "sites": [["Rb", "2a", 0, 0, 0], ["K", "4e", 0, 0, 0.1851], ["Zn", "4e", 0, 0, 0.4023], ["F", "2b", 0, 0, 0.5], ["F", "4e", 0, 0, 0.308], ["F", "8g", 0, 0.5, 0.0975]], "relaxed_in": "r²SCAN", "starting_structure": "a calculated one, made by putting other elements into a structure from the Materials Project or the Crystallography Open Database and relaxing it with the learned potential PET-OMat"}, "values": {"mean_charges_e": {"Rb": 0.9, "K": 0.89, "Zn": 1.51, "F": -0.81}, "mean_basin_volumes_Å3": {"Rb": 21.3, "K": 19.1, "Zn": 8.4, "F": 14.2}}, "ground_state": {"method": "r²SCAN", "program": "our DFT code", "energy_above_hull_meV_per_atom": 3, "magnetic_order": "none"}, "run_times": {"this_property": ["Our DFT code, r²SCAN single point with Bader charges (12 atoms, 243 k-points): 21 s on 4 vCPUs (Intel Xeon)."]}}